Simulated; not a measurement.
{"formula": "YHfAu4", "space_group": "P4/mmm", "property": "surface energy and work function", "of": {"face": "(1 0 0)", "termination": "half a plane of HfAu2, with YAu2 at 1.81 Å beneath it as cut"}, "method": {"name": "r²SCAN on a slab", "program": "dft", "known_error": "In our r²SCAN tests, work functions were 0.2 eV too low on average and up to 0.7 (37 faces of 16 crystals), and five elements' mean surface energies within 21% of measurement; compounds' are untested."}, "notes": ["The surface stress is rough: in our test on one face of a metal, it went from 0.8 to 1.9 N/m with the mesh and the thickness.", "The cut leaves half of one plane on each side, and a face that ends in a whole plane can have very different values.", "The slab is bare and stoichiometric. A learned potential (PET-OMat) chose its cut and starting positions, from which r²SCAN relaxed it. A reconstruction may have been missed, and no other thickness was tried.", "The values leave out spin–orbit coupling."], "structure": {"cell": {"a": 3.623, "c": 8.908}, "sites": [["Y", "1a", 0, 0, 0], ["Hf", "1d", 0.5, 0.5, 0.5], ["Au", "2g", 0, 0, 0.341], ["Au", "2h", 0.5, 0.5, 0.1762]], "relaxed_in": "r²SCAN", "starting_structure": "a calculated one from the Open Quantum Materials Database", "slab": {"atoms": 48, "thickness_A": 14.5, "surface_cell": {"a": 7.25, "b": 8.91, "gamma": 90.0}}}, "values": {"surface_energy_J_per_m2": 1.6, "work_function_eV": 4.06, "tensile_surface_stress_averaged_over_directions_N_per_m": 0.7, "outer_atoms_move_out_from_slab_middle_A": {"Hf": -0.44, "Au": -0.04}}, "ground_state": {"method": "r²SCAN", "program": "dft", "energy_above_hull_meV_per_atom": 3, "magnetic_order": "none"}, "notes_on_the_results": {"notes": ["The cut breaks 12.4 Au–Au (2.95 Å), 12.4 Hf–Au (2.93 Å), 12.4 Y–Au (3.00 Å), 6.2 Hf–Hf (3.62 Å) and 3.1 Y–Y (3.62 Å) bonds per nm², for the two new faces together.", "Another cut of this face gives 1.76 J/m², as the mean of its two sides.", "Another cut of this face gives 1.64 J/m²."]}, "run_times": {"this_property": ["The learned potential PET-OMat, first guess at the structure, which DFT may not use (6 atoms): 10 s on 4 vCPUs (AMD EPYC).", "The learned potential PET-OMat, screening and relaxations of candidate slabs, 3 runs (at most 112 atoms): from 29 s (1 face) to 3.4 min (14 faces) on 16 vCPUs (AMD EPYC), summing to 4.7 min.", "r²SCAN relaxation in a fixed cell, 6 runs (cell with vacuum): from 16 s (12 atoms, 100 k-points, 4 steps) to 97 s (48 atoms, 25 k-points, 5 steps) on 16 vCPUs, summing to 4.6 min.", "r²SCAN single point, 8 runs: from 25 s (12 atoms, 960 k-points) to 2.3 min (48 atoms, 56 k-points, cell with vacuum) on 16 vCPUs, summing to 7.9 min.", "r²SCAN single point, 4 runs: from 30 s (6 atoms, 1,800 k-points) to 83 s (6 atoms, 2,002 k-points) on 4 vCPUs (Intel Xeon), summing to 3.9 min.", "Together these used 4.9 vCPU-hours.", "These runs were for 6 cuts of its faces together."]}}